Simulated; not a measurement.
{"formula": "C11H15N5OS2", "space_group": "P-1", "property": "band gap", "method": {"name": "HSE06, without phonons or spin–orbit coupling, but for the values that name the coupling", "program": "dft", "known_error": "In our tests on crystals of molecules or rare-gas atoms, HSE06's gap was 2 to 4.6 eV narrower than our G₀W₀'s and 3.8 narrower than one measured band gap, though 0.3 above one edge of absorption."}, "notes": ["Coordinates of k are in the reciprocal axes of the conventional cell."], "values": {"band_gap_eV": 4.52, "gap_type": "direct", "valence_top_at": "zone-boundary point k = (0.5, 0, −0.5)", "conduction_bottom_at": "zone-boundary point k = (0.5, 0, −0.5)", "least_direct_gap_eV": 4.52, "band_gap_with_spin_orbit_eV": 4.52}, "structure": {"cell": {"a": 8.701, "b": 9.85, "c": 9.91, "alpha": 58.38, "beta": 80.76, "gamma": 68.77}, "sites": [["C", "2i", 0.0054, 0.2051, 0.0454], ["C", "2i", 0.0645, 0.849, 0.7902], ["C", "2i", 0.0447, 0.6519, 0.7208], ["C", "2i", 0.1688, 0.7076, 0.758], ["C", "2i", 0.2061, 0.6067, 0.374], ["C", "2i", 0.2735, 0.7751, 0.6142], ["C", "2i", 0.3012, 0.4183, 0.3123], ["C", "2i", 0.2995, 0.171, 0.5858], ["C", "2i", 0.2801, 0.5586, 0.902], ["C", "2i", 0.315, 1.0042, 0.1516], ["C", "2i", 0.4544, 0.0894, 0.6843], ["H", "2i", 0.0285, 0.2441, 0.3869], ["H", "2i", -0.0401, 0.6142, 0.8168], ["H", "2i", 0.05, 0.3102, 0.0048], ["H", "2i", 0.0931, 0.7506, 0.0395], ["H", "2i", 0.1114, 0.546, 0.7019], ["H", "2i", 0.1583, 0.7294, 0.3641], ["H", "2i", 0.1966, 0.8811, 0.51], ["H", "2i", 0.192, 0.1647, 0.6598], ["H", "2i", 0.2095, 0.4951, 1.0027], ["H", "2i", 0.308, 0.1034, 0.5248], ["H", "2i", 0.3493, 0.3454, 0.2539], ["H", "2i", 0.3427, 0.6742, 0.5887], ["H", "2i", 0.3615, 0.8167, 0.6375], ["H", "2i", 0.3576, 0.599, 0.9406], ["H", "2i", 0.3606, 0.4654, 0.8706], ["O", "2i", 0.0369, 0.9968, 0.6901], ["N", "2i", 0.2132, 0.466, 0.5101], ["N", "2i", 0.2596, 0.5838, 0.2484], ["N", "2i", 0.2736, 0.3468, 0.4681], ["N", "2i", 0.3078, 0.1104, 0.196], ["N", "2i", 0.4394, 0.0553, 0.2905], ["S", "2i", 0.1654, 0.0355, 0.032], ["S", "2i", 0.5106, 0.1746, 0.7757]], "relaxed_in": "r²SCAN+rVV10", "starting_structure": "a measured one from the Crystallography Open Database"}, "ground_state": {"method": "r²SCAN+rVV10", "program": "dft", "energy_above_hull_meV_per_atom": 244, "band_gap_eV": 3.64, "magnetic_order": "none"}, "notes_on_the_results": {"notes": ["The conduction bands are as low at a point near k = (−0.39, 0.25, 0.43), to within 0.01 eV.", "Spin–orbit coupling doesn't change the gap in r²SCAN on this structure, and so is taken not to change HSE06's.", "The remaining notes are on the crystal's structure and ground state.", "Its volume ends 8% smaller than in the measured structure from which it began. The calculation leaves out thermal and zero-point expansion."]}, "run_times": {"this_property": ["HSE06 single point with band energies (68 atoms, 8 k-points, bands at 5 k-points): 35 s on 32 vCPUs (Intel Xeon).", "r²SCAN single point, 2 runs (68 atoms): 13 s (18 k-points) and 47 s (64 k-points) on 16 vCPUs (Intel Xeon).", "r²SCAN single point with band energies, 2 runs (68 atoms, 18 k-points): 23 s (bands at 46 k-points) and 67 s (bands at 97 k-points) on 16 vCPUs (Intel Xeon).", "r²SCAN+SOC single point with band energies (68 atoms, 18 k-points, with a search for the band edges over many further k-points): 51 s on 16 vCPUs (Intel Xeon).", "Together these used 72 vCPU-minutes.", "Of these, the runs added for a study of the band edges with spin–orbit coupling (methods run: r²SCAN, r²SCAN+SOC) used 54 vCPU-minutes.", "A calculation may also rest on runs that weren't added for it."]}}